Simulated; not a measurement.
{"formula": "Hg2SnCl6", "space_group": "C2/c", "property": "Bader charges", "method": {"name": "r²SCAN+rVV10, with Bader's analysis of the density", "program": "our DFT code", "known_error": "In our tests on over 100 crystals, our DFT code's and VASP's mean charges of an element differed by 0.01 e in the median, and by about 0.3 e at most, in perchlorates, where our DFT code's match a calculation with all the electrons."}, "notes": ["Sites are numbered by element in the order of the structure's list, and are given only where an element's atoms differ by 0.05 e or more.", "A Bader charge is not an oxidation state: in a salt it's usually smaller, and in an alloy it also counts how the atoms share the space.", "Our own script averages the atoms' charges, and gives any maximum of the density on a bond between two like atoms of a non-metal or metalloid to those atoms.", "The values leave out spin–orbit coupling.", "The remaining notes are on the crystal's structure and ground state.", "The gap of a halide in r²SCAN+rVV10 is typically 25 to 35% too narrow, by our tests."], "structure": {"cell": {"a": 14.41, "b": 13.166, "c": 6.464, "beta": 121.51}, "sites": [["Hg", "8f", 0.1392, 0.0883, 0.1471], ["Sn", "4e", 0, 0.4038, 0.25], ["Cl", "8f", 0.1252, 0.4547, 0.7424], ["Cl", "8f", 0.1138, 0.0873, 0.6252], ["Cl", "8f", 0.1622, 0.2606, 0.1597]], "relaxed_in": "r²SCAN+rVV10", "starting_structure": "a calculated one from the Alexandria database"}, "values": {"mean_charges_e": {"Hg": 0.87, "Sn": 1.33, "Cl": -0.51}, "charges_of_unlike_sites_e": {"Cl1": -0.65, "Cl2": -0.46, "Cl3": -0.43}, "mean_basin_volumes_Å3": {"Hg": 23.7, "Sn": 26.3, "Cl": 30.6}}, "ground_state": {"method": "r²SCAN+rVV10", "program": "our DFT code", "energy_above_hull_meV_per_atom": 58, "magnetic_order": "none"}, "run_times": {"this_property": ["Our DFT code, r²SCAN+rVV10 single point with Bader charges (18 atoms, 81 k-points): 21 s on 16 vCPUs (Intel Xeon)."]}}